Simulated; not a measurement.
{"material": "amorphous As₄₂Ge₂₃Te₃₅", "family": "selector and phase-change alloys", "design": {"base": "As", "second": "Ge", "second_percent": 23, "third": "Te", "third_percent": 35, "fourth": null, "fourth_percent": 0}, "nominal_atomic_percent": {"As": 42.0, "Ge": 23.0, "Te": 35.0}, "method": "A learned potential (a NEP) cooled 6 melts of about 100 atoms (starting temperature 1200 K) at 0.7 K/ps, under 0.3 GPa, and another, PET-MAD, annealed them. r²SCAN+rVV10 then relaxed each glass's atoms and volume at 0 K. The melts were cooled under a load, which was chosen to bring six trial glasses near their measured densities. So fast a quench leaves more disorder than a real glass has, and the composition may really crystallise or unmix. The cells were relaxed in r²SCAN+rVV10 at one k-point, without spin, first by VASP and then more tightly by our DFT code, which moved a cell's atoms by up to 0.57 Å. The density, the neighbours, the spectrum and HSE06's levels are our DFT code's, of the cells as it left them. The moduli, the formation energy and any dielectric constant are VASP's, of the cells as VASP had left them. A cell counts as relaxed if no force is over 0.15 eV/Å. A learned potential proposes how the ions follow a strain or a field, and directions in which it slides are pinned. That can leave one cell's modulus a fifth too high. The moduli are Voigt's averages, an upper bound. Neighbours are counted within 0.4 Å of the sum of their covalent radii but not across four-membered rings, and their means are over the atoms. The mean bond length averages each kind of bond's median. The formation energy is from the elements' crystals and molecules, whose runs had their own cutoff and k-meshes, with no correction. The electrons' responses are plain r²SCAN's. The spectrum is our DFT code's, of independent electrons on a 2×2×2 mesh, with the empty bands raised by HSE06's shift. Tauc's line is fitted where α is 100,000 to 400,000 per cm. The index is at 1550 nm, from that spectrum alone. The index leaves out the defects' absorption, below the Tauc gap or under 0.25 eV in r²SCAN. A nearly gapless cell's index can be a fifth from the others'. The gap between a cell's HSE06 levels is left out where its gap at Γ in r²SCAN+rVV10 is under 0.25 eV, as such a cell may have a lower state with spin. In plain r²SCAN the mean gap of the cells whose HSE06 gaps are given is 0.45 eV at Γ, but 0.28 eV on the spectrum's mesh, so a gap at Γ can overstate a cell's band gap.", "check_against_measurements": {"summary": "Against measurements on chalcogenide films and glasses, this method's mean error, and its root-mean-square error in a change, were: density 3% low and 4% (32 cases, and 1 with no value); Young's modulus 14% low and 20% (32 cases); index 7% high and 11% (18 cases); dielectric constant κ 4% high and 24% (8 cases, and 2 with no value); Tauc gap 22% low and 29% (27 cases). Over amorphous materials of all sorts, they were 1% high and 2% for 50 bond lengths, and 1% high and 13% for 53 coordination numbers. Between like materials the Tauc gap did no better than predicting no change. There were too few cases to judge dielectric constant κ. No formation energy or thermal conductivity was compared. The check didn't have our DFT code's relaxation, spectra and levels, so the errors with those are untested.", "properties": {"density": {"bar": "met", "least_change_taken_as_resolved": "10%"}, "Young's modulus": {"bar": "missed, with an error in a change of 20%, against a bar of 13% and 44% for predicting no change", "least_change_taken_as_resolved": "22%"}, "refractive index": {"bar": "missed, with an error in a change of 11%, against a bar of 3.5% and 22% for predicting no change", "least_change_taken_as_resolved": "13%"}, "mean bond length": {"bar": "missed, with an error in a change of 2.7% among films, against a bar of 2% and 22% for predicting no change", "least_change_taken_as_resolved": "4%"}, "mean coordination number": {"bar": "missed, with an error in a change of 13% (15% among films), against a bar of 10% and 69% for predicting no change", "least_change_taken_as_resolved": "17%"}}, "failed": {"Tauc gap, between like materials": "an error in a change of 29%, against a bar of 9% and 24% for predicting no change"}}, "density_g_per_cm3": {"mean": 5.174, "standard_error": 0.006, "cells": 6}, "youngs_modulus_gpa": null, "refractive_index": null, "static_dielectric_constant": null, "tauc_gap_ev": {"mean": 0.639, "standard_error": 0.045, "cells": 6}, "mean_coordination": {"mean": 2.9, "standard_error": 0.01, "cells": 6}, "mean_bond_length_angstrom": {"mean": 2.564, "standard_error": 0.002, "cells": 6}, "formation_energy_ev_per_atom": {"mean": 0.087, "standard_error": 0.003, "cells": 6}, "reuss_lower_bound_on_youngs_modulus_gpa": null, "neighbours": {"As": {"As": {"number": 1.651, "median_distance_angstrom": 2.49}, "Ge": {"number": 0.79, "median_distance_angstrom": 2.481}, "Te": {"number": 0.575, "median_distance_angstrom": 2.639}}, "Ge": {"As": {"number": 1.442, "median_distance_angstrom": 2.481}, "Ge": {"number": 0.333, "median_distance_angstrom": 2.503}, "Te": {"number": 2.065, "median_distance_angstrom": 2.631}}, "Te": {"As": {"number": 0.69, "median_distance_angstrom": 2.639}, "Ge": {"number": 1.357, "median_distance_angstrom": 2.631}, "Te": {"number": 0.095, "median_distance_angstrom": 2.89}}}, "spectrum": {"note": "Near and below the gap it includes the defect states that so fast a quench leaves. There one cell's transition can dominate, and so coarse a mesh can exaggerate it. Points that those lowest transitions dominate are left out.", "photon_energy_ev": [0.1, 1.1, 1.6, 2.1, 2.6, 3.1, 3.6], "epsilon_2": [0.0, 5.615, 9.175, 12.22, 13.495, 13.934, 14.225]}, "each_cells_hse06_gap_between_levels_at_gamma_ev": [0.544, 0.687, 0.74, null, 0.795, 0.636], "hse06_shift_of_the_spectrum_ev": 0.3, "each_cells_refractive_index": [null, 4.116, 4.013, 4.161, 4.333, 4.038], "notes_on_the_results": {"why_null": "Values of refractive_index and each_cells_refractive_index that aren't known to be sound are left out. Values of youngs_modulus_gpa, reuss_lower_bound_on_youngs_modulus_gpa and static_dielectric_constant that aren't known to be sound are left out.", "remarks": ["Cell 1 gave no response to a field. As VASP had left it, its gap in r²SCAN is under 0.25 eV on the spectrum's finer mesh, which is too narrow for a finite field, and its response is left out.", "Cell 4 gave no response to a field. As VASP had left it, its gap in r²SCAN is under 0.25 eV, which is too narrow for a finite field.", "HSE06's highest filled and lowest empty levels at Γ may be a defect's.", "HSE06's shift is how much further apart it puts the six levels on each side of the gap, on average, than r²SCAN does.", "Tauc's line is fitted to the cells' mean r²SCAN spectrum of independent electrons, raised by HSE06's shift, where α is 100,000 to 400,000 cm⁻¹.", "The cells that have a spectrum have a mean density of 5.174 g/cm³."]}, "run_times": ["melt and quench on a learned NEP in LAMMPS, and an anneal on PET-MAD-S 1.6, 6 runs (100 atoms): 1,188 to 1,292 s each on 4 vCPUs (AMD EPYC).", "r²SCAN+rVV10 relaxation in our DFT code, 6 runs (100 atoms): 68 to 152 s each on 8 vCPUs (AMD EPYC).", "r²SCAN optical spectrum and HSE06 levels in our DFT code, 6 runs (100 atoms): 109 to 159 s each on 16 vCPUs (AMD EPYC)."]}